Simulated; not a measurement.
{"formula": "BaIn2Sb4", "space_group": "Pnma", "property": "electric field gradients and quadrupole couplings", "method": {"name": "r²SCAN+rVV10", "program": "dft", "known_error": "In our tests on 74 crystals, 83 quadrupole couplings of various elements lay typically 10% from the measured ones, and within 25% four times in five, though small ones can be far off."}, "notes": ["The gradients are for atoms at rest. Vzz is the tensor's principal value of largest size. A coupling is the size of eQVzz/h, for the isotope's tabulated quadrupole moment Q (Stone, IAEA, INDC(NDS)-0833, 2021). A site's number counts its element's sites in the structure's order.", "Spin–orbit coupling is left out, which can move the gradients at and beside In and Sb. In our tests it moved some heavy elements' by next to nothing, and Bi's in Bi₂Se₃ by over half."], "caution": "Some of these results are doubtful; see the notes after them.", "values": {"sites": {"Ba": {"Vzz_1e21_V_per_m2": 1.05, "asymmetry": 0.45, "isotope": "137Ba", "quadrupole_coupling_size_MHz": 6.01, "highest_NQR_line_MHz": 3.1}, "In1": {"Vzz_1e21_V_per_m2": 1.87, "asymmetry": 0.99, "isotope": "115In", "quadrupole_coupling_size_MHz": 35.0, "highest_NQR_line_MHz": 5.34}, "In2": {"Vzz_1e21_V_per_m2": 2.52, "asymmetry": 0.16, "isotope": "115In", "quadrupole_coupling_size_MHz": 47.0, "highest_NQR_line_MHz": 7.82}, "Sb1": {"Vzz_1e21_V_per_m2": -37.5, "asymmetry": 0.06, "Vzz_axis": "at 18° to its shortest bond (to In)", "isotope": "121Sb", "quadrupole_coupling_size_MHz": 492, "highest_NQR_line_MHz": 147}, "Sb2": {"Vzz_1e21_V_per_m2": -15.9, "asymmetry": 0.8, "Vzz_axis": "at 40° to its shortest bond (to In)", "isotope": "121Sb", "quadrupole_coupling_size_MHz": 209, "highest_NQR_line_MHz": 57.1}, "Sb3": {"Vzz_1e21_V_per_m2": 6.09, "asymmetry": 0.66, "Vzz_axis": "along b", "isotope": "121Sb", "quadrupole_coupling_size_MHz": 79.9, "highest_NQR_line_MHz": 22.4}, "Sb4": {"Vzz_1e21_V_per_m2": -8.66, "asymmetry": 0.35, "Vzz_axis": "at 53° to its shortest bond (to In)", "isotope": "121Sb", "quadrupole_coupling_size_MHz": 114, "highest_NQR_line_MHz": 33.3}}}, "structure": {"cell": {"a": 10.237, "b": 4.537, "c": 19.633}, "sites": [["Ba", "4c", 0.2503, 0.25, 0.0452], ["In", "4c", 0.351, 0.25, 0.3638], ["In", "4c", 0.3762, 0.25, 0.7297], ["Sb", "4c", 0.0224, 0.25, 0.6425], ["Sb", "4c", 0.1037, 0.25, 0.4288], ["Sb", "4c", 0.2951, 0.25, 0.2245], ["Sb", "4c", 0.4988, 0.25, 0.5977]], "relaxed_in": "r²SCAN+rVV10", "starting_structure": "a calculated one from the Materials Project"}, "ground_state": {"method": "r²SCAN+rVV10", "program": "dft", "energy_above_hull_meV_per_atom": 1, "magnetic_order": "none"}, "notes_on_the_results": {"notes": ["By Löwdin's projections, Sb1's p orbital along the axis of Vzz holds 1.28 electrons, and the two across it 0.92 each on average; Sb2's p orbital along the axis of Vzz holds 1.30 electrons, and the two across it 1.12 each on average; Sb4's p orbital along the axis of Vzz holds 1.30 electrons, and the two across it 1.19 each on average. These counts move charge from anions to cations, so they compare only between sites with like neighbours, and to about 0.03 electron. In our tests such counts followed large changes of a gradient, but not always those of about 10%.", "Where the asymmetry is near 1, Vzz's sign and axis say little.", "The remaining notes are on the crystal's structure and ground state.", "In r²SCAN+rVV10, a gap as narrow as this crystal's is often half the real one, or less."]}, "run_times": {"this_property": ["r²SCAN+rVV10 single point with electric field gradients (28 atoms, 42 k-points): 26 s on 16 vCPUs (AMD EPYC).", "r²SCAN+rVV10 single point (28 atoms, 42 k-points): 49 s on 16 vCPUs (AMD EPYC).", "Together these used 20 vCPU-minutes."]}}